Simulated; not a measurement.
{"formula": "LaMnIrSi2", "space_group": "I-4m2", "property": "surface energy and work function", "of": {"face": "(0 0 1)", "termination": "half a plane of La, with Si at 1.28 Å beneath it as cut"}, "method": {"name": "r²SCAN on a slab", "program": "dft", "known_error": "In our r²SCAN tests on four faces of Fe and Ni, work functions were 0.25 to 1.0 eV too low, and Fe's mean surface energy matched measurement; other magnets' are untested."}, "notes": ["The slab was started in the crystal's magnetic order, and no other was tried at the face.", "The surface stress is rough: in our test on one face of a metal, it went from 0.8 to 1.9 N/m with the mesh and the thickness.", "The moments are sizes, for each element's outermost atoms, however deep those lie. Each is within a sphere whose radius is about 0.4 of its atom's shortest bond, so a change in that bond at the face changes the value by that alone.", "The cut leaves half of one plane on each side, and a face that ends in a whole plane can have very different values.", "The cut breaks 23.9 La–Si (3.16 to 3.17 Å), 12.0 La–Ir (3.33 to 3.35 Å), 12.0 La–Mn (3.34 to 3.35 Å) and 6.0 Si–Si (2.58 Å) bonds per nm², for the two new faces together.", "The slab is bare and stoichiometric. A learned potential (PET-OMat) chose its cut and starting positions, from which r²SCAN relaxed it. A reconstruction may have been missed, and no other thickness was tried.", "The values leave out spin–orbit coupling.", "The remaining notes are on the crystal's structure and ground state.", "r²SCAN can give a metal moments that are too large, or that the real one lacks, and can choose the wrong order."], "values": {"surface_energy_J_per_m2": 1.63, "work_function_eV": 1.94, "tensile_surface_stress_averaged_over_directions_N_per_m": 1.0, "outer_atoms_move_out_from_slab_middle_A": {"La": -0.25}, "moment_within_spheres_of_topmost_atoms_μB": {"Mn": 3.22}, "their_moment_within_spheres_in_the_crystal_μB": {"Mn": 3.31}}, "structure": {"cell": {"a": 4.09, "c": 10.578}, "sites": [["La", "2a", 0, 0, 0], ["Mn", "2c", 0, 0.5, 0.25], ["Ir", "2d", 0, 0.5, 0.75], ["Si", "4e", 0, 0, 0.3779]], "relaxed_in": "r²SCAN", "starting_structure": "a calculated one from the Open Quantum Materials Database", "slab": {"atoms": 40, "thickness_A": 10.6, "surface_cell": {"a": 8.17, "b": 8.19, "gamma": 90.0}}}, "ground_state": {"method": "r²SCAN", "program": "dft", "energy_above_hull_meV_per_atom": 0, "magnetic_order": "antiferromagnetic"}, "notes_on_the_results": {"notes": ["Another cut of this face gives 1.61 J/m², as the mean of its two sides."]}, "run_times": {"this_property": ["The learned potential PET-OMat, first guess at the structure, which DFT may not use (10 atoms): 7 s on 4 vCPUs (AMD EPYC).", "The learned potential PET-OMat, screening and relaxations of candidate slabs, 4 runs: from 35 s (at most 96 atoms, 1 face) to 2.9 min (at most 96 atoms, 12 faces) on 16 vCPUs (AMD EPYC), summing to 5.3 min.", "r²SCAN relaxation in a fixed cell, 5 runs (spin-polarised, cell with vacuum): from 50 s (20 atoms, 45 k-points, 4 steps) to 5.6 min (40 atoms, 25 k-points, 7 steps) on 16 vCPUs (Intel Xeon), summing to 13 min.", "r²SCAN single point, 10 runs (spin-polarised): from 25 s (20 atoms, 98 k-points, cell with vacuum) to 5.0 min (20 atoms, 637 k-points) on 16 vCPUs, summing to 29 min.", "Together these used 13 vCPU-hours.", "These runs were for 5 cuts of its faces together."]}}